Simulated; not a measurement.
{"formula": "CaIr(BO3)2", "space_group": "R-3", "property": "magnetic ground state among collinear orders", "method": {"name": "r²SCAN", "program": "The DFT code, and the DFT code for spin–orbit coupling, in r²SCAN's locally collinear form", "known_error": "On insulators without a U in our tests, it told rightly whether a magnet has a net moment or is an antiferromagnet in 124 of 135, missed measured ordered moments by 0.4 μB on average, and gave an order to 9 of 22 that really have none. Its competing phases and elements may have used any of our builds. Put on one zero, their energies agreed within 0.13 meV per atom in nine of ten, but about one magnetic run in fifty ended in another state."}, "notes": ["The moments are spins alone, and a site's is that within a sphere whose radius is about 0.4 of its atom's shortest bond. That holds only a third to three quarters of a 4d or 5d ion's spin.", "The values with spin–orbit coupling rest on a further run, with no atom moved and the spins started along c. All the others leave it out.", "The magnetic orders were compared without spin–orbit coupling, which is strong on Ir, and can change which is lowest.", "The nearest spins form triangles, whose three spins can't all be opposed. So a non-collinear order, which this search leaves out, may be lower."], "caution": "Some of these results are doubtful; see the notes after them.", "values": {"magnetic_order": "antiferromagnetic", "kind_of_order_is_decided_in_this_method": true, "net_moment_μB_per_formula_unit": 0.0, "site_moments_μB": {"Ir": [0.48, -0.48]}, "with_spin_orbit": {"sizes_of_spin_moments_μB": {"Ir": 0.11}}, "without_it_on_the_same_k_points": {"sizes_of_spin_moments_μB": {"Ir": 0.49}}, "list_of_orders": [{"order": "the ground state's order (spins opposed in 2/3 of the Ir–Ir pairs at 4.81 Å and 1/3 at 5.98 Å)", "energy_meV_per_magnetic_atom": -4.9}, {"order": "spins opposed in 2/3 of the Ir–Ir pairs at 4.81 Å and half at 5.98 Å", "energy_meV_per_magnetic_atom": -4.2}, {"order": "spins opposed in 2/3 of the Ir–Ir pairs at 4.81 Å and 2/3 at 5.98 Å", "energy_meV_per_magnetic_atom": -4.1}, {"order": "parallel spins", "energy_meV_per_magnetic_atom": 0}]}, "structure": {"cell": {"a": 4.81, "c": 15.864}, "sites": [["Ca", "3a", 0, 0, 0], ["Ir", "3b", 0, 0, 0.5], ["B", "6c", 0, 0, 0.2363], ["O", "18f", 0.0273, 0.2987, 0.2397]], "relaxed_in": "r²SCAN", "starting_structure": "a calculated one from the Open Quantum Materials Database"}, "ground_state": {"method": "r²SCAN", "program": "The DFT code, and the DFT code for spin–orbit coupling, in r²SCAN's locally collinear form", "energy_above_hull_meV_per_atom": 91}, "notes_on_the_results": {"notes": ["By their coarse meshes of k-points, the list's energies can be several meV off.", "Spins are opposed in 2/3 of the Ir–Ir pairs at 4.81 Å and in 1/3 at 5.97 Å. The spins form alternating (101) layers, 4.0 Å apart.", "This is the lowest state found from six collinear starts. The list's distances and energies, per Ir, are from rougher runs with fewer k-points, on the structure relaxed from parallel spins. With the two compared states relaxed and with the full k-points, this state lies 5.3 meV per Ir below parallel spins. The list leaves out further states, from +1.0 up. In the list, the state at 0 is a metal.", "Without a U, the gap in r²SCAN of a compound with moments on an open d shell can be several times too narrow.", "The two runs' gaps are 0.56 eV with the coupling and 0.45 eV without it, and the gap that is given adds that change to the ground state's own.", "With spin–orbit coupling, Ir's spin density can point many ways within each atom, and r²SCAN has no unique form for that. The run with it takes the locally collinear form, which follows the spin's direction at each point. The gap and Ir's spin can depend strongly on that choice, and on the code. The projected form, which is the DFT code's default and takes only the spin along one axis, tends to give narrower gaps, and the multicollinear form wider ones. None is known to be the most accurate.", "The integral of the spin density's size, whatever its direction, is 1.02 μB per formula unit with the coupling and 0.99 without it."]}}